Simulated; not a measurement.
{"formula": "CaZrF6", "space_group": "Cmme", "property": "electric field gradients and quadrupole couplings", "method": {"name": "r²SCAN", "program": "dft", "known_error": "In our tests on 74 crystals, 83 quadrupole couplings of various elements lay typically 10% from the measured ones, and within 25% four times in five, though small ones can be far off."}, "notes": ["The gradients are for atoms at rest. Vzz is the tensor's principal value of largest size. A coupling is the size of eQVzz/h, for the isotope's tabulated quadrupole moment Q (Stone, IAEA, INDC(NDS)-0833, 2021). A site's number counts its element's sites in the structure's order.", "The remaining notes are on the crystal's structure and ground state.", "The gap of a halide in r²SCAN is typically 25 to 35% too narrow, by our tests."], "caution": "The crystal's structure or ground state is in some doubt; see the notes after the results.", "values": {"sites": {"Ca": {"Vzz_1e21_V_per_m2": 2.25, "asymmetry": 0.31, "Vzz_axis": "along a", "isotope": "43Ca", "quadrupole_coupling_size_MHz": 2.22, "highest_NQR_line_MHz": 0.471}, "Zr": {"Vzz_1e21_V_per_m2": 9.76, "asymmetry": 0.22, "isotope": "91Zr", "quadrupole_coupling_size_MHz": 41.5, "highest_NQR_line_MHz": 12.3}, "F1": {"Vzz_1e21_V_per_m2": -5.65, "asymmetry": 0.53}, "F2": {"Vzz_1e21_V_per_m2": 5.82, "asymmetry": 0.24}}}, "structure": {"cell": {"a": 7.502, "b": 10.551, "c": 5.171}, "sites": [["Ca", "4g", 0, 0.25, 0.4692], ["Zr", "4a", 0.25, 0, 0], ["F", "8m", 0, 0.0845, 0.1594], ["F", "16o", 0.1818, 0.1289, 0.7291]], "relaxed_in": "r²SCAN", "starting_structure": "a calculated one from the Open Quantum Materials Database"}, "ground_state": {"method": "r²SCAN", "program": "dft", "energy_above_hull_meV_per_atom": 18, "magnetic_order": "none"}, "notes_on_the_results": {"notes": ["The remaining notes are on the crystal's structure and ground state.", "The crystal lies 18 meV per atom above another structure of this formula, one from our own calculations in space group P2_1/m."]}, "run_times": {"this_property": ["r²SCAN single point with electric field gradients (16 atoms, 192 k-points): 15 s on 4 vCPUs (AMD EPYC)."]}}